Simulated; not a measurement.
{"formula": "Rb3TlF6", "space_group": "I4/mmm", "property": "dielectric response", "method": {"name": "r²SCAN perturbation theory, at 0 K", "program": "dft", "known_error": "In our tests against measurements, in r²SCAN, electronic permittivities of main-group and closed-shell compounds were typically 4% too high (65 crystals)."}, "notes": ["The indices and the reflectance, at normal incidence, hold well below the gap and above the vibrations, and the polarisability is by Clausius and Mossotti's relation. A single permittivity is a mean over directions, and the single index and the reflectance follow from the mean electronic permittivity. The principal indices are listed lowest first, and the birefringence is their spread.", "Tensors have x along a and y in the plane of a and b, and a Born tensor is that of the atom at its site's listed position, with a row for each direction of the field. An element's sites are numbered in the structure's order.", "The listed frequencies are harmonic, at Γ and transverse, with each degenerate set given once, and a negative one is imaginary. Stability away from Γ wasn't calculated.", "The values leave out spin–orbit coupling.", "The remaining notes are on the crystal's structure and ground state.", "A real form can lie above another if it is made at high pressure or temperature. DFT can also misrank two forms, as r²SCAN puts rutile above anatase, and hcp Co above bcc.", "The gap of a halide in r²SCAN is typically 25 to 35% too narrow, by our tests."], "structure": {"cell": {"a": 6.819, "c": 9.742}, "sites": [["Rb", "2a", 0, 0, 0], ["Rb", "4d", 0, 0.5, 0.25], ["Tl", "2b", 0, 0, 0.5], ["F", "4e", 0, 0, 0.269], ["F", "8j", 0.1876, 0.5, 0]], "relaxed_in": "r²SCAN", "starting_structure": "a calculated one from the Materials Project"}, "values": {"static_permittivity": null, "electronic_permittivity": 2.04, "ionic_permittivity": null, "refractive_index": 1.43, "principal_refractive_indices": [1.425, 1.425, 1.439], "birefringence": 0.015, "reflectance_below_the_gap": 0.031, "electronic_polarisability_Å3_per_formula_unit": 14.0, "static_permittivity_tensor": null, "electronic_permittivity_tensor": [[2.03, 0, 0], [0, 2.03, 0], [0, 0, 2.07]], "born_charges_e": [{"site": "Rb1", "mean": 1.25, "tensor": [[1.13, 0, 0], [0, 1.13, 0], [0, 0, 1.5]]}, {"site": "Rb2", "mean": 1.21, "tensor": [[1.08, 0, 0], [0, 1.08, 0], [0, 0, 1.45]]}, {"site": "Tl", "mean": 2.94, "tensor": [[2.96, 0, 0], [0, 2.96, 0], [0, 0, 2.9]]}, {"site": "F1", "mean": -1.15, "tensor": [[-0.87, 0, 0], [0, -0.87, 0], [0, 0, -1.72]]}, {"site": "F2", "mean": -1.07, "tensor": [[-1.5, 0, 0], [0, -0.75, 0], [0, 0, -0.96]]}], "infrared_active_frequencies_cm-1": [-59, 25, 85, 100, 132, 139, 204, 342, 420], "permittivity_that_each_adds": null, "other_optical_frequencies_cm-1": [-118, -61, 102, 115, 119, 184, 191, 339, 412, 493], "highest_polar_longitudinal_frequency_cm-1": 456}, "ground_state": {"method": "r²SCAN", "program": "dft", "energy_above_hull_meV_per_atom": 103, "magnetic_order": "none"}, "notes_on_the_results": {"notes": ["The static permittivity is too unsure to count as a result. A vibration at Γ is imaginary, at 118i cm⁻¹, so in r²SCAN the crystal would distort, unless zero-point motion or heat holds it. The ions' response holds only at a minimum. Moving the atoms along the vibration at 118i cm⁻¹ would lower the space group to I4/m. From the electrons and the real vibrations alone, the static permittivity would be 27.5 in the plane of a and b and 4.46 along c, with a mean of 19.8. That leaves out a polar vibration that came out imaginary or at zero, so a real crystal's value may be far higher for a field along that vibration's dipole.", "The lowest optical vibration's kinetic energy is 100% F, and the highest one's 100% F.", "By site, the lowest vibration's kinetic energy is 100% F2.", "The structure's symmetry forbids piezoelectricity.", "The remaining notes are on the crystal's structure and ground state.", "The crystal lies 103 meV per atom above another structure of this formula, one built by analogy with a form of Rb₃TlCl₆, in space group P2_1/c."]}, "run_times": {"this_property": ["r²SCAN DFPT Γ-point phonons, permittivity and Born charges with their ground state (10 atoms, 75 k-points, further k-points of its own for the field's response): 18 s on 16 vCPUs (AMD EPYC)."]}}